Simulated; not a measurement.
{"material": "amorphous Sb₂₈Ge₁₉Te₃₂Se₂₁", "family": "infrared chalcogenide glasses", "design": {"base": "Te", "second": "Ge", "second_percent": 19, "third": "Sb", "third_percent": 28, "fourth": "Se", "fourth_percent": 21}, "nominal_atomic_percent": {"Ge": 19.0, "Sb": 28.0, "Se": 21.0, "Te": 32.0}, "method": "One cell of this glass, which learned potentials quenched from the melt and DFT then relaxed. One cell's values scatter about the glass's. The melts were cooled under a load, which was chosen to bring six trial glasses near their measured densities. So fast a quench leaves more disorder than a real glass has, and the composition may really crystallise or unmix. The cells were relaxed in r²SCAN+rVV10 at one k-point, without spin, first by VASP and then more tightly by our DFT code, which moved this cell's atoms by up to 0.32 Å. The density, the neighbours, the spectrum and HSE06's levels are our DFT code's, of the cells as it left them. The moduli, the formation energy and any dielectric constant are VASP's, of the cells as VASP had left them. A cell counts as relaxed if no force is over 0.15 eV/Å. A learned potential proposes how the ions follow a strain or a field, and directions in which it slides are pinned. That can leave one cell's modulus a fifth too high. The moduli are Voigt's averages, an upper bound. Neighbours are counted within 0.4 Å of the sum of their covalent radii but not across four-membered rings, and their means are over the atoms. The mean bond length averages each kind of bond's median. The formation energy is from the elements' crystals and molecules, whose runs had their own cutoff and k-meshes, with no correction. The electrons' responses are plain r²SCAN's. The spectrum is our DFT code's, of independent electrons on a 2×2×2 mesh, with the empty bands raised by HSE06's shift. Tauc's line is fitted where α is 100,000 to 400,000 per cm. The index is at 1550 nm, from that spectrum alone. The index leaves out the defects' absorption, below the Tauc gap or under 0.25 eV in r²SCAN. A nearly gapless cell's index can be a fifth from the others'. In plain r²SCAN this cell's gap is 0.42 eV at Γ, but 0.27 eV on the spectrum's mesh, so a gap at Γ overstates its band gap.", "check_against_measurements": {"summary": "Against measurements on chalcogenide films and glasses, this method's mean error, and its root-mean-square error in a change, were: density 3% low and 4% (32 cases, and 1 with no value); Young's modulus 14% low and 20% (32 cases); index 7% high and 11% (18 cases); dielectric constant κ 4% high and 24% (8 cases, and 2 with no value); Tauc gap 22% low and 29% (27 cases). Over amorphous materials of all sorts, they were 1% high and 2% for 50 bond lengths, and 1% high and 13% for 53 coordination numbers. Between like materials the Tauc gap did no better than predicting no change. There were too few cases to judge dielectric constant κ. No formation energy or thermal conductivity was compared. The check didn't have our DFT code's relaxation, spectra and levels, so the errors with those are untested.", "properties": {"density": {"bar": "met", "least_change_taken_as_resolved": "10%"}, "Young's modulus": {"bar": "missed, with an error in a change of 20%, against a bar of 13% and 44% for predicting no change", "least_change_taken_as_resolved": "22%"}, "refractive index": {"bar": "missed, with an error in a change of 11%, against a bar of 3.5% and 22% for predicting no change", "least_change_taken_as_resolved": "13%"}, "mean bond length": {"bar": "missed, with an error in a change of 2.7% among films, against a bar of 2% and 22% for predicting no change", "least_change_taken_as_resolved": "4%"}, "mean coordination number": {"bar": "missed, with an error in a change of 13% (15% among films), against a bar of 10% and 69% for predicting no change", "least_change_taken_as_resolved": "17%"}}, "failed": {"Tauc gap, between like materials": "an error in a change of 29%, against a bar of 9% and 24% for predicting no change"}}, "atoms_in_the_cell": {"Ge": 19, "Sb": 28, "Se": 21, "Te": 32}, "density_g_per_cm3": 5.56, "youngs_modulus_gpa": null, "mean_coordination": 2.72, "mean_bond_length_angstrom": 2.697, "formation_energy_ev_per_atom": -0.035, "refractive_index": null, "tauc_gap_ev": 0.54, "bulk_modulus_gpa": null, "shear_modulus_gpa": null, "hse06_gap_between_levels_at_gamma_ev": 0.615, "failures": ["It gave no response to a field. As VASP had left it, its ε∞ was very uneven or far too large, as a level in the gap can make it, and is left out."], "structure_from_the_learned_potential": {"cubic_cell_side_angstrom": 14.554, "positions_angstrom": {"Ge": [[8.221, 3.619, 3.73], [10.479, 13.961, 13.593], [0.478, 3.367, 2.106], [0.662, 3.357, 12.873], [1.764, 0.069, 12.252], [11.598, 3.002, 3.198], [12.181, 4.868, 4.93], [9.138, 13.357, 2.024], [0.344, 10.883, 3.907], [3.428, 5.963, 5.802], [1.502, 9.625, 7.802], [3.807, 9.059, 4.363], [6.716, 2.663, 10.011], [4.035, 4.668, 12.248], [1.181, 14.032, 8.412], [7.343, 0.111, 3.355], [13.511, 6.205, 0.218], [7.611, 13.603, 7.218], [10.733, 6.282, 9.066]], "Sb": [[6.343, 8.936, 1.385], [6.225, 13.848, 12.054], [6.412, 8.076, 11.118], [11.336, 1.053, 7.593], [1.839, 13.837, 2.124], [8.543, 11.022, 9.536], [0.839, 2.391, 5.371], [2.583, 7.501, 9.082], [12.416, 0.193, 10.209], [4.449, 11.011, 9.717], [7.898, 10.759, 4.894], [13.886, 7.231, 10.675], [7.197, 5.098, 0.428], [4.766, 6.648, 0.6], [13.704, 11.588, 13.213], [10.873, 10.972, 7.828], [11.56, 4.727, 13.652], [5.595, 1.055, 8.195], [10.274, 7.472, 13.285], [7.53, 5.032, 7.179], [12.295, 9.961, 1.677], [13.736, 0.232, 4.244], [0.549, 12.019, 10.653], [10.281, 8.715, 6.141], [3.298, 2.799, 8.071], [4.621, 13.051, 1.68], [2.576, 1.994, 2.996], [9.506, 10.271, 13.925]], "Se": [[8.882, 11.004, 2.449], [4.36, 7.325, 12.596], [2.629, 1.982, 13.506], [1.801, 12.658, 4.514], [8.21, 13.741, 14.361], [13.007, 2.393, 1.318], [14.062, 10.423, 8.852], [6.708, 11.288, 7.695], [11.254, 0.949, 4.385], [9.569, 3.05, 1.88], [6.268, 4.634, 2.92], [3.196, 6.733, 3.594], [1.815, 4.876, 11.278], [0.094, 4.745, 4.028], [3.088, 11.391, 7.532], [11.425, 13.696, 1.233], [12.491, 11.137, 4.009], [1.072, 5.013, 0.435], [7.902, 1.658, 5.093], [2.603, 0.542, 6.667], [9.321, 5.141, 5.21]], "Te": [[5.794, 1.212, 1.644], [10.99, 11.832, 11.999], [0.337, 1.593, 10.011], [6.57, 8.216, 4.152], [5.293, 4.889, 9.749], [6.867, 10.282, 12.877], [10.866, 1.595, 12.172], [14.5, 8.112, 13.293], [6.664, 2.046, 12.531], [5.914, 12.91, 4.703], [13.432, 13.649, 6.87], [11.332, 8.526, 10.523], [0.831, 8.808, 5.389], [3.708, 10.095, 1.751], [8.405, 7.681, 8.028], [8.284, 6.065, 11.875], [4.138, 14.102, 10.06], [12.763, 7.236, 2.52], [14.099, 14.234, 13.841], [8.994, 7.061, 1.356], [8.774, 13.819, 9.82], [2.408, 10.092, 11.505], [0.558, 10.276, 1.351], [12.739, 3.471, 7.271], [3.875, 12.931, 13.508], [1.308, 5.631, 7.317], [9.048, 3.357, 8.964], [4.726, 7.759, 7.213], [12.562, 4.717, 11.038], [4.566, 3.629, 5.68], [12.493, 7.213, 7.113], [9.928, 12.834, 5.937]]}}, "structure_relaxed_by_dft": {"cubic_cell_side_angstrom": 14.652, "positions_angstrom": {"Ge": [[8.234, 3.423, 3.737], [10.33, 13.999, 13.647], [0.425, 3.39, 2.081], [0.539, 3.405, 12.909], [1.757, 0.196, 12.298], [11.688, 2.859, 3.216], [12.154, 4.831, 4.899], [9.291, 13.409, 2.194], [0.416, 11.113, 3.941], [3.47, 5.98, 5.766], [1.662, 9.782, 7.649], [3.969, 9.02, 4.246], [6.855, 2.857, 10.298], [4.014, 4.772, 12.414], [1.216, 14.265, 8.53], [7.332, 14.601, 3.404], [13.545, 6.438, 0.368], [7.177, 13.326, 7.453], [11.168, 6.275, 8.975]], "Sb": [[6.423, 9.131, 1.378], [5.979, 14.017, 12.17], [6.342, 7.998, 11.12], [11.423, 1.126, 7.819], [1.994, 14.023, 2.207], [8.623, 10.82, 9.577], [0.771, 2.46, 5.428], [3.096, 8.027, 9.083], [12.51, 0.25, 10.457], [4.328, 10.724, 9.716], [8.061, 10.713, 5.043], [14.347, 6.954, 10.916], [7.562, 5.108, 0.453], [5.114, 6.689, 0.59], [13.509, 11.526, 13.041], [10.939, 11.167, 7.871], [11.265, 5.386, 14.015], [5.784, 1.244, 8.469], [10.391, 7.954, 13.0], [7.555, 5.089, 7.263], [12.489, 10.168, 1.751], [13.855, 0.186, 4.347], [0.258, 11.983, 10.491], [10.546, 8.848, 6.157], [3.466, 2.932, 8.089], [4.667, 12.983, 1.574], [2.563, 2.139, 3.084], [8.823, 10.581, 14.285]], "Se": [[9.364, 11.069, 2.709], [4.369, 7.368, 12.789], [2.46, 2.018, 13.727], [1.878, 12.9, 4.604], [8.107, 13.282, 14.579], [13.134, 2.264, 1.34], [14.19, 10.236, 8.665], [6.744, 10.83, 7.755], [11.339, 0.803, 4.401], [9.61, 2.792, 1.933], [6.347, 4.456, 2.764], [3.284, 6.702, 3.524], [1.813, 4.901, 11.309], [14.61, 4.781, 3.983], [3.065, 11.716, 7.655], [11.447, 13.829, 1.106], [12.645, 11.282, 4.123], [0.918, 5.07, 0.398], [7.847, 1.502, 5.132], [2.62, 0.736, 6.763], [9.277, 4.978, 5.231]], "Te": [[5.862, 1.024, 1.606], [10.78, 11.85, 12.145], [0.291, 1.726, 10.142], [6.86, 8.191, 3.98], [5.377, 5.046, 10.009], [6.553, 10.5, 12.597], [10.602, 1.522, 12.154], [0.026, 8.162, 13.45], [6.81, 2.097, 12.793], [5.932, 12.703, 4.604], [13.523, 13.838, 7.02], [11.744, 8.529, 10.516], [1.115, 8.922, 5.212], [3.675, 9.939, 1.547], [8.79, 7.615, 8.068], [8.393, 6.281, 11.95], [4.034, 14.514, 10.165], [13.267, 7.573, 2.71], [13.993, 14.198, 13.623], [9.492, 6.888, 1.466], [8.456, 13.646, 9.925], [2.176, 10.292, 11.606], [0.527, 10.958, 1.336], [12.792, 3.524, 7.295], [3.641, 13.029, 13.588], [1.444, 5.742, 7.326], [9.15, 3.451, 9.072], [4.994, 7.724, 6.994], [12.641, 4.803, 11.385], [4.77, 3.704, 5.725], [12.817, 7.343, 6.96], [9.64, 13.039, 6.222]]}}, "structure_as_vasp_had_left_it": {"cubic_cell_side_angstrom": 14.665, "positions_angstrom": {"Ge": [[8.268, 3.493, 3.752], [10.329, 14.049, 13.64], [0.444, 3.389, 2.071], [0.616, 3.423, 12.899], [1.815, 0.22, 12.321], [11.719, 2.89, 3.221], [12.187, 4.821, 4.954], [9.299, 13.457, 2.195], [0.415, 11.026, 3.948], [3.428, 6.022, 5.75], [1.605, 9.784, 7.728], [3.965, 9.099, 4.27], [6.851, 2.858, 10.257], [4.005, 4.745, 12.371], [1.274, 14.226, 8.53], [7.351, 0.037, 3.391], [13.579, 6.394, 0.327], [7.268, 13.434, 7.433], [11.004, 6.32, 8.997]], "Sb": [[6.579, 8.988, 1.379], [6.034, 14.025, 12.159], [6.38, 7.966, 11.149], [11.505, 1.071, 7.833], [2.037, 13.93, 2.179], [8.651, 10.883, 9.569], [0.788, 2.422, 5.406], [3.044, 8.002, 9.132], [12.599, 0.226, 10.488], [4.343, 10.697, 9.754], [8.044, 10.802, 5.06], [14.16, 7.085, 10.85], [7.473, 5.075, 0.446], [5.021, 6.66, 0.602], [13.547, 11.584, 13.156], [10.978, 11.16, 7.841], [11.437, 5.191, 13.872], [5.736, 1.245, 8.447], [10.321, 7.81, 13.286], [7.499, 5.121, 7.23], [12.489, 10.143, 1.714], [13.871, 0.154, 4.32], [0.342, 11.995, 10.625], [10.49, 8.847, 6.138], [3.412, 2.934, 8.062], [4.758, 12.949, 1.592], [2.568, 2.067, 3.042], [8.832, 10.686, 14.298]], "Se": [[9.339, 11.109, 2.696], [4.378, 7.352, 12.79], [2.561, 2.059, 13.708], [1.873, 12.832, 4.587], [8.077, 13.318, 14.597], [13.138, 2.313, 1.314], [14.188, 10.249, 8.837], [6.752, 10.949, 7.753], [11.364, 0.821, 4.393], [9.638, 2.874, 1.937], [6.345, 4.507, 2.821], [3.253, 6.785, 3.514], [1.818, 4.963, 11.307], [14.655, 4.762, 3.993], [3.035, 11.7, 7.705], [11.449, 13.868, 1.099], [12.658, 11.269, 4.08], [0.975, 5.084, 0.404], [7.885, 1.562, 5.139], [2.646, 0.696, 6.738], [9.317, 5.041, 5.242]], "Te": [[5.898, 1.073, 1.571], [10.829, 11.888, 12.145], [0.368, 1.712, 10.161], [6.759, 8.252, 4.087], [5.391, 5.057, 9.95], [6.582, 10.51, 12.587], [10.658, 1.548, 12.101], [14.619, 8.186, 13.415], [6.853, 2.106, 12.76], [5.933, 12.832, 4.629], [13.581, 13.802, 7.002], [11.597, 8.49, 10.608], [1.014, 8.876, 5.328], [3.834, 10.003, 1.55], [8.696, 7.676, 8.072], [8.389, 6.196, 12.01], [4.04, 14.499, 10.174], [13.14, 7.498, 2.667], [14.061, 14.264, 13.679], [9.27, 7.009, 1.442], [8.535, 13.715, 9.907], [2.25, 10.244, 11.69], [0.587, 10.728, 1.345], [12.864, 3.483, 7.329], [3.712, 13.06, 13.608], [1.409, 5.774, 7.33], [9.116, 3.449, 8.983], [4.947, 7.746, 7.024], [12.65, 4.737, 11.357], [4.717, 3.729, 5.695], [12.725, 7.329, 7.011], [9.723, 13.062, 6.185]]}}, "notes_on_the_results": {"why_null": "Values of refractive_index that aren't known to be sound are left out. Values of youngs_modulus_gpa, bulk_modulus_gpa and shear_modulus_gpa that aren't known to be sound are left out."}, "run_times": ["melt and quench on a learned NEP in LAMMPS, and an anneal on PET-MAD-S 1.6, 6 runs (100 atoms): 670 to 1,170 s each on 4 vCPUs (AMD EPYC, Intel Xeon).", "r²SCAN+rVV10 relaxation in our DFT code, 5 runs (100 atoms): 90 to 591 s each on 8 vCPUs (AMD EPYC, Intel Xeon).", "r²SCAN optical spectrum and HSE06 levels in our DFT code, 5 runs (100 atoms): 116 to 322 s each on 16 vCPUs (AMD EPYC, Intel Xeon)."]}